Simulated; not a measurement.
{"subject": "Segregation of P in place of Al to the coincidence interface of NiAl(110) with N-terminated wurtzite AlN(000-1)", "series": ["Guests in place of Al at the coincidence interface of NiAl(110) with N-terminated wurtzite AlN(000-1), in which the guest changes", "P in place of Al at the interfaces of NiAl (CsCl type), in which the other material or the faces that meet changes"], "method": "Plane-wave PAW r²SCAN, at a cutoff of 510 eV, with no spin–orbit coupling, zero-point energy or entropy. The periodic cell has 196 sites and one guest for every 0.93 nm² of the interface, 8.1 Å from its images. Its size is fixed, and its second interface, whose atoms are held, is 14.2 Å away across the NiAl. The learned potential PET-MAD proposed forms at the interface from 71 starts. r²SCAN relaxed 7 of those forms, mostly the likeliest to be lowest. The perfect crystal, in a cell of 128 sites, was searched likewise. Throughout, the perfect crystal included, the guest replaces one Al atom. It may prefer another sort of site, which isn't compared here. A guest beside a vacancy wasn't tried, and a large one may lie lower there. Nor was it tried on the sites of the AlN or inside that, where it may lie lower. Relaxations ran to 0.015 eV/Å, looser than the program's default, on 4 k-points with a Gaussian smearing of 0.25 eV. Each energy is a single point on 26 k-points, at a smearing of 0.15 eV, with a search for lower electronic states, extrapolated to no smearing. In those the program solves a few k-points and interpolates to the rest, which isn't its default, and the search's trials take a coarser mesh. The other cells' meshes are about as dense. The other methods are such single points on r²SCAN's lowest structures, scaled to their own volume of NiAl: PBEsol (480 eV, lengths × 0.9993) and RPBE (480 eV, lengths × 1.0186). Neighbours are an element's atoms up to 1.25 times as far as its nearest. A Bader charge is left out where the program warned that the basins are ill-defined. A segregation energy is a form's energy less that of the guest's lowest form in the perfect crystal, so a negative one means that the interface binds it. Whether the guest would dissolve or precipitate isn't tested.", "known_errors": "In our tests on 6 cases at interfaces, twice the area moved the lowest segregation energy by 0.04 eV on average (8% of the mean size, and at most 0.11 eV), and the change in the work of separation by 0.07 eV on average (8% of the mean size, and at most 0.18 eV). Harder searches on other potentials found a form over 0.05 eV lower, in the bulk or at the interface, in none of 20 random cases, and on the faces in 4 of 20. None of those tests had a compound wire or SiO2. ", "lab_check": "Too few measurements could be compared to pass or fail our segregation energies at interfaces. Against the only one, a loosely measured enthalpy at Al's interface with Al₂O₃, r²SCAN bound the guest too weakly, by 57% of the measured size.", "clean_interface": {"method": "r²SCAN", "surface_cells_of_wire_and_partner": [8, 11], "angle_between_their_shortest_lattice_vectors_deg": 12.4, "wire_strain_percent": 0, "partner_principal_strains_percent": [3.7, -2.7], "wire_thickness_A": 14.2, "partner_thickness_A": 10.3, "wire_atoms_in_a_full_layer": 16, "wire_atoms_added_at_the_interface": -4, "wires_outer_layers": [{"atoms": 12, "spacing_from_the_partners_first_layer_A": 1.84}], "pairs_across_the_interface": {"Al-Al": {"shortest_A": 2.65, "within_2.9_A": {"pairs_per_nm2": 6.5, "mean_A": 2.77}}, "Al-N": {"shortest_A": 1.88, "within_2.3_A": {"pairs_per_nm2": 7.5, "mean_A": 1.94}}, "Ni-Al": {"shortest_A": 2.72, "within_2.94_A": {"pairs_per_nm2": 5.4, "mean_A": 2.83}}, "Ni-N": {"shortest_A": 1.98, "within_2.34_A": {"pairs_per_nm2": 5.4, "mean_A": 2.03}}}, "work_of_separation_J_m2": 3.96, "parted_face": "The faces keep the interface's own arrangement or number of atoms, so they aren't both perfect.", "work_of_adhesion_against_a_perfect_face_J_m2": 3.44, "work_of_parting_one_layer_within_the_wire_J_m2": 3.42, "found_by": "learned potentials' searches over translations and the number of the wire's formula units, with the lowest forms relaxed in r²SCAN. The orientation and termination were chosen, and the interface was kept sharp.", "antisites": "The clean interface already has Ni on a site of the crystal's Al (2.8 Å from the plane). Sites here are named by their atoms in the clean cell. So a guest or vacancy in such an atom's place is really on the other sublattice, and its binding includes that antisite's removal, while the other element in its place restores the crystal's order."}, "in_the_perfect_crystal": [{"form": "in place of Al", "r²SCAN": {"site_without_the_guest": {"neighbours": "8 Ni at a mean 2.48 Å and 6 Al at a mean 2.86 Å", "Voronoi_volume_A3": 11.7}, "guest_to_neighbours_A": {"Ni": [2.36, 2.36, 2.36, 2.36, 2.36, 2.36, 2.36, 2.36], "Al": [2.92, 2.93, 2.93, 2.93, 2.93, 2.93]}, "guest_Voronoi_volume_A3": 10.6, "largest_move_of_the_host_A": 0.12, "guest_Bader_charge_e": -0.57}}], "at_the_interface": [{"form": "in place of Al, 1.4 Å from the plane (the tightest site)", "such_places_per_nm2": 1.08, "r²SCAN": {"site_without_the_guest": {"neighbours": "2 N at a mean 2.22 Å, 6 Ni at a mean 2.49 Å and 5 Al at a mean 2.96 Å", "Voronoi_volume_A3": 11.7}, "guest_off_that_site_A": 0.71, "guest_to_neighbours_A": {"Ni": [2.1, 2.14, 2.18, 2.25, 2.34, 2.37], "Al": [2.5, 2.52]}, "guest_Voronoi_volume_A3": 10.5, "largest_move_of_the_host_A": 0.37, "guest_Bader_charge_e": -0.73, "segregation_energy_eV": -1.16}}, {"form": "in place of Al, 3.0 Å from the plane", "such_places_per_nm2": 1.08, "r²SCAN": {"site_without_the_guest": {"neighbours": "6 Ni at a mean 2.43 Å and 5 Al at a mean 2.79 Å", "Voronoi_volume_A3": 14.2}, "guest_to_neighbours_A": {"Ni": [2.21, 2.26, 2.3, 2.33, 2.41, 2.41], "Al": [2.48, 2.81, 2.84, 2.86, 2.89]}, "guest_Voronoi_volume_A3": 12.5, "largest_move_of_the_host_A": 0.2, "guest_Bader_charge_e": -0.88, "segregation_energy_eV": -0.97}}, {"form": "in place of Al, 2.9 Å from the plane", "such_places_per_nm2": 1.08, "r²SCAN": {"site_without_the_guest": {"neighbours": "7 Ni at a mean 2.44 Å and 6 Al at a mean 2.94 Å", "Voronoi_volume_A3": 12.8}, "guest_to_neighbours_A": {"Ni": [2.14, 2.23, 2.24, 2.24, 2.25, 2.36, 2.54], "Al": [2.76, 2.79, 2.8, 2.91, 3.18]}, "guest_Voronoi_volume_A3": 10.5, "largest_move_of_the_host_A": 0.54, "segregation_energy_eV": -0.82}}, {"form": "in place of Al, 2.8 Å from the plane", "such_places_per_nm2": 1.08, "r²SCAN": {"site_without_the_guest": {"neighbours": "8 Ni at a mean 2.48 Å and 6 Al at a mean 3.12 Å", "Voronoi_volume_A3": 13.3}, "guest_off_that_site_A": 0.52, "guest_to_neighbours_A": {"Ni": [2.19, 2.19, 2.23, 2.25, 2.25, 2.28], "Al": [2.95, 3.18, 3.21, 3.33, 3.33, 3.34]}, "guest_Voronoi_volume_A3": 12.3, "largest_move_of_the_host_A": 0.33, "guest_Bader_charge_e": -0.34, "segregation_energy_eV": -0.77}}, {"form": "in place of Al, 2.9 Å from the plane", "such_places_per_nm2": 1.08, "r²SCAN": {"site_without_the_guest": {"neighbours": "8 Ni at a mean 2.48 Å and 6 Al at a mean 2.89 Å", "Voronoi_volume_A3": 11.8}, "guest_to_neighbours_A": {"Ni": [2.17, 2.25, 2.25, 2.25, 2.28, 2.33, 2.44], "Al": [2.73, 2.76, 2.92, 3.04, 3.2, 3.3]}, "guest_Voronoi_volume_A3": 10.3, "largest_move_of_the_host_A": 0.31, "guest_Bader_charge_e": -0.54, "segregation_energy_eV": -0.53}}, {"form": "in place of Al, 2.9 Å from the plane", "such_places_per_nm2": 1.08, "r²SCAN": {"site_without_the_guest": {"neighbours": "8 Ni at a mean 2.46 Å and 6 Al at a mean 2.90 Å", "Voronoi_volume_A3": 11.7}, "guest_to_neighbours_A": {"Ni": [2.21, 2.25, 2.3, 2.31, 2.34, 2.41, 2.43, 2.44], "Al": [2.87, 2.95, 2.98, 3.01, 3.03, 3.04]}, "guest_Voronoi_volume_A3": 10.4, "largest_move_of_the_host_A": 0.21, "guest_Bader_charge_e": -0.51, "segregation_energy_eV": -0.48}}, {"form": "in place of Al, 1.0 Å from the plane (the roomiest site)", "such_places_per_nm2": 1.08, "r²SCAN": {"site_without_the_guest": {"neighbours": "1 N at a mean 1.94 Å and 4 Ni at a mean 2.50 Å", "Voronoi_volume_A3": 15.8}, "guest_to_neighbours_A": {"N": [1.9], "Ni": [2.15, 2.2, 2.25, 2.49]}, "guest_Voronoi_volume_A3": 13.3, "largest_move_of_the_host_A": 0.59, "guest_Bader_charge_e": 0.23, "segregation_energy_eV": -0.11}}], "lowest_form": {"segregation_energy_eV": {"r²SCAN": -1.16, "PBEsol": -0.82, "RPBE": -1.08}, "agreement": "The methods agree on the sign. In r²SCAN, PBEsol and RPBE the interface binds the guest. They span 0.34 eV, or 29% of the largest."}, "cohesion": {"method": "The cell is parted between its two materials by 13 Å of vacuum, with a dipole correction, and relaxed. The change in the work of separation is the guest's energy on the faces less that in its lowest form at the interface (Rice and Wang's measure), so a positive one strengthens it and a negative one embrittles it. This is ideal brittle parting, with no plasticity, and it matters only as far as the guest gathers there. r²SCAN relaxed 4 of the potential's forms on the faces. The two materials stay joined at the cell's second interface.", "lab_check": "This sort missed its lab check, of the sign of a guest's effect on adhesion. With the guest in the lowest form that counted on either face, r²SCAN (in some cases r²SCAN+rVV10) had the right sign in 12 of 13 cases where it lowers a measured adhesion, and in 6 of 11 where it raises one (3 of 11 before we found values on oxides' faces unsound, and stopped counting them). With the guest kept on the wire's face those were 9 of 13 and 9 of 11. Most of the measurements are loose, and a bare face can be far more reactive than a real one.", "doubts": ["Some of these results are doubtful; see the notes after them."], "with_the_guest_on_the_face_of_the_wire": {"form": "in place of Al, 0.3 Å beneath the outermost plane of the face of NiAl", "r²SCAN": {"site_without_the_guest": {"neighbours": "3 Ni at a mean 2.44 Å and 4 Al at a mean 2.86 Å"}, "guest_to_neighbours_A": {"Ni": [2.27, 2.3, 2.33], "Al": [2.49, 2.87, 2.88, 2.97]}, "largest_move_of_the_host_A": 0.09, "guest_Bader_charge_e": -0.99, "change_in_work_function_eV": -0.01, "segregation_energy_eV": -1.89}, "change_in_work_of_separation_eV_per_guest": {"r²SCAN": -0.73, "PBEsol": -0.78, "RPBE": -0.7}, "at_this_coverage": {"r²SCAN": {"J_m2": -0.13, "percent_of_the_clean_work": -3.2}}, "agreement": "The methods agree on the sign. In r²SCAN, PBEsol and RPBE it lowers the work of this parting, which may not be the easiest. They span 0.08 eV, or 10% of the largest."}, "with_the_guest_on_the_face_of_the_other_material": "No form there counted, so there's no value, though that parting may be the easier one.", "notes_on_the_results": {"doubts": ["In r²SCAN, PBEsol and RPBE, on the faces, the cell without the guest is magnetic, and the guest can change its moments.", "The clean NiAl parts more easily within itself, so this isn't where the joint would break, and its own atoms may also gain by staying on the other face."]}}, "structure": {"about": "The lowest form at the interface, relaxed in r²SCAN, in Å, from the guest outwards. The interface is normal to z.", "cell": [[0.0, 8.099, 0.0], [-11.454, 0.0, 0.0], [0.233, -0.344, 24.457]], "atoms": "P 0.00 0.00 0.00; Ni 1.46 1.39 0.60; Ni -1.20 -1.69 0.51; Ni -1.65 0.08 -1.42; Ni 1.68 0.01 -1.49; Ni 1.61 -1.63 0.48; Ni -1.52 1.74 0.52; Al 0.14 -2.02 -1.47; Al 0.13 2.11 -1.39; N -0.87 -1.27 2.49; N 1.27 1.04 2.54; Al 0.90 -0.75 2.95; Al 0.04 0.04 -3.40; Al -3.43 0.00 0.56; N -1.84 1.71 2.48; Al 3.60 0.27 0.47; Al -2.16 -0.04 3.02; Al -0.12 2.18 3.01; Al -2.86 -1.96 -1.38; N 2.25 -1.95 2.37; Al 3.03 -1.98 -1.36; Ni 3.03 2.01 -1.35; Al -2.93 2.15 -1.36; Al 0.16 -3.99 0.63; Ni -1.38 2.06 -3.35; Ni -1.38 -1.98 -3.41; Ni 1.51 2.04 -3.39; Ni 1.51 -1.98 -3.44; Ni -1.32 -3.98 -1.27; Al -1.18 -2.99 3.04; Al 3.00 1.46 2.98; Ni 1.62 -3.99 -1.25; Al -2.84 0.04 -3.50; N -3.91 -0.48 2.32; Al 3.10 3.33 0.54; Al 2.93 0.05 -3.54; Ni -4.35 0.15 -1.56; N 0.21 3.95 2.48; Ni 4.41 0.02 -1.69; Al -2.78 -3.86 0.60; N 4.32 0.23 2.24; N 0.93 -0.80 4.87; Ni -4.45 2.44 0.52; Al 1.95 -3.67 3.01; Al 4.02 -1.55 2.83; N -2.90 -3.50 2.44; N 3.35 3.25 2.41; Al -3.24 2.84 3.01; Al 0.08 4.08 -3.38; N -0.12 2.16 4.92; N -2.20 -0.06 4.90; Al -4.25 -2.25 2.90; Ni -1.36 0.04 -5.47; Al 1.27 0.96 5.43; Al -0.81 -1.25 5.46; Ni 1.46 0.02 -5.49; Al 0.07 2.06 -5.42; Al 0.04 -2.00 -5.45; Ni -4.21 -2.03 -3.45; Ni -4.28 2.09 -3.43; N -1.16 -3.02 4.93; Ni 4.33 -2.01 -3.48; N 3.04 1.42 4.87; Ni 4.35 2.05 -3.48; Al -2.79 4.09 -3.38; Ni -4.33 -3.92 -1.36; Al 2.92 4.04 -3.36; Al -1.86 1.70 5.47; Ni 4.38 -3.92 -1.34; N -4.99 2.43 2.42; Al -5.36 0.67 2.84; Al 5.60 2.08 -1.35; Al -5.66 -1.87 -1.51; Al 2.31 -1.97 5.43; Al -2.80 2.06 -5.43; N 4.06 -1.55 4.77; Al -2.80 -2.00 -5.47; N 1.98 -3.74 4.90; Al 2.91 -2.00 -5.48; Al 2.91 2.06 -5.48; N -3.25 2.87 4.90; N 5.47 -2.78 2.27; Al -5.65 0.03 -3.60; Al -3.95 -0.51 5.42; Al 0.23 3.90 5.48; Al -5.71 -3.54 0.55; N -4.28 -2.27 4.82; Ni -1.36 4.07 -5.43; Al 5.11 3.61 3.01; Ni 1.48 4.09 -5.42; Ni -4.21 0.03 -5.54; Al 4.40 0.20 5.41; Ni 4.35 0.02 -5.54; Al -2.92 -3.47 5.44; Al 3.36 3.17 5.46; N -5.33 0.65 4.79; Al 0.05 0.03 -7.49; N 1.26 0.97 7.34; N -0.82 -1.22 7.36; Al -4.99 2.40 5.43; N -1.87 1.72 7.36; Al -5.68 4.09 -3.43; Ni -1.37 2.06 -7.45; Ni 1.47 -2.00 -7.49; Ni -1.39 -2.00 -7.52; Ni 1.48 2.05 -7.51; N 5.10 3.62 4.87; N 2.31 -1.96 7.34; Ni -4.22 4.05 -5.43; Al -2.80 0.03 -7.50; Al 0.93 -0.77 7.95; Al 2.91 0.03 -7.50; Ni 4.33 4.09 -5.42; Al -5.65 -2.01 -5.49; Al 5.43 -2.72 5.42; Al -5.68 2.06 -5.48; Al -0.12 2.16 7.92; Al -2.20 -0.04 7.93; N -3.95 -0.49 7.32; N 0.23 3.93 7.38; Al 0.06 4.08 -7.46; Al -1.17 -2.98 7.89; N 4.39 0.22 7.31; Al 3.01 1.41 7.88; N -2.92 -3.44 7.34; N 3.36 3.19 7.35; Ni -4.23 2.06 -7.47; Ni -4.22 -2.00 -7.53; Ni 4.36 -2.00 -7.49; Ni 4.35 2.05 -7.52; Al -2.80 4.08 -7.45; Al 1.99 -3.72 7.92; Al 2.92 4.07 -7.46; Al 4.05 -1.52 7.94; Al -3.25 2.90 7.93; N -4.99 2.44 7.33; Al -4.30 -2.25 7.88; Al -5.66 0.02 -7.52; N 5.41 -2.70 7.32; Al -5.33 0.68 7.90; Ni -1.39 0.04 -9.48; Ni 1.47 0.02 -9.48; Al 0.05 2.05 -9.52; Al 0.03 -2.00 -9.54; N 0.93 -0.80 9.88; N -0.13 2.14 9.82; N -2.20 -0.06 9.85; Al 5.11 3.64 7.93; Al -2.82 2.05 -9.51; Al 2.93 -2.01 -9.51; Al -2.82 -1.99 -9.59; Al 2.93 2.04 -9.55; Al -5.67 4.08 -7.45; N -1.17 -3.01 9.79; N 3.01 1.38 9.77; Ni -1.41 4.08 -9.47; Ni -4.23 0.04 -9.51; Ni 1.49 4.08 -9.47; Ni 4.36 0.00 -9.51; Al -0.82 -1.28 10.44; Al 1.27 0.99 10.47; N 2.00 -3.76 9.82; N -3.24 2.89 9.84; N 4.06 -1.53 9.85; Al -1.86 1.70 10.51; N -4.30 -2.28 9.77; Al 2.32 -2.02 10.52; Ni -4.24 4.06 -9.44; Al -3.95 -0.55 10.39; Al 0.23 -4.19 10.32; N -5.31 0.65 9.79; Ni 4.38 4.07 -9.45; Al -5.63 -2.00 -9.56; Al -5.69 2.04 -9.55; Al 4.39 0.25 10.42; Al -2.92 -3.42 10.39; Al 3.38 3.10 10.39; Al 0.05 0.03 -11.51; N 5.12 3.61 9.84; Ni 1.52 -2.00 -11.49; Ni -1.43 2.07 -11.50; Al -4.97 2.37 10.48; Ni 1.47 2.04 -11.57; Al 2.90 0.01 -11.49; Al -2.79 0.04 -11.55; Ni -1.37 -1.98 -11.67; Al 5.44 -2.72 10.49; Al 0.06 4.07 -11.43; Al 2.93 4.08 -11.44; Ni -4.28 2.05 -11.56; Al -2.83 4.06 -11.47; Ni 4.41 -2.03 -11.52; Ni 4.34 2.00 -11.70; Ni -4.21 -1.99 -11.78; Al -5.67 0.02 -11.52; Al -5.67 4.07 -11.48"}, "run_times": ["relaxations with the learned potential PET-MAD, which propose the guest's sites, 3 runs (128 to 196 atoms): 53 to 327 s each on 16 vCPUs (Intel Xeon).", "r²SCAN relaxation, 13 runs (128 to 196 atoms): 128 to 670 s each on 8 vCPUs (AMD EPYC, AMD EPYC 9755, Intel Xeon).", "r²SCAN single point, with a search for lower electronic states, in the DFT code (128 atoms): 36 s on one H200.", "r²SCAN single point, with a search for lower electronic states, in the DFT code, 8 runs (128 to 196 atoms): 222 to 1,662 s each on 16 vCPUs (AMD EPYC, Intel Xeon, Intel Xeon 6975P-C).", "PBEsol stresses of the perfect crystal, for its lattice, in the DFT code (2 atoms): 5 s on 16 vCPUs (AMD EPYC).", "PBEsol single point, with a search for lower electronic states, in the DFT code, 2 runs (128 to 196 atoms): 98 to 1,025 s each on 16 vCPUs (Intel Xeon).", "PBEsol single point, with a search for lower electronic states, in the DFT code (128 atoms): 19 s on one H200.", "RPBE stresses of the perfect crystal, for its lattice, in the DFT code (2 atoms): 7 s on 16 vCPUs (AMD EPYC).", "RPBE single point, with a search for lower electronic states, in the DFT code, 2 runs (128 to 196 atoms): 102 to 524 s each on 16 vCPUs (AMD EPYC, Intel Xeon).", "RPBE single point, with a search for lower electronic states, in the DFT code, 3 runs (128 to 196 atoms): 23 to 103 s each on one H100.", "r²SCAN single point, with a search for lower electronic states, in the DFT code, 2 runs (196 atoms): 52 to 179 s each on one H100.", "PBEsol single point, with a search for lower electronic states, in the DFT code, 2 runs (196 atoms): 24 to 85 s each on one H100.", "r²SCAN relaxation (196 atoms): 31 s on one H100.", "r²SCAN relaxation, 5 runs (196 atoms): 678 to 871 s each on 16 vCPUs (AMD EPYC, Intel Xeon).", "r²SCAN single point, with a search for lower electronic states, in the DFT code, 2 runs (196 atoms): 1,486 to 1,947 s each on 32 vCPUs (AMD EPYC).", "PBEsol single point, with a search for lower electronic states, in the DFT code, 2 runs (196 atoms): 758 to 953 s each on 32 vCPUs (AMD EPYC).", "RPBE single point, with a search for lower electronic states, in the DFT code, 2 runs (196 atoms): 1,024 to 1,419 s each on 32 vCPUs (AMD EPYC, Intel Xeon)."]}